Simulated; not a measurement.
{"formula": "Y5RuCu4", "space_group": "P4/mmm", "property": "optical response and colour of a metal", "method": {"name": "r²SCAN", "program": "dft", "known_error": "In our tests on 21 metals, its reflectance near 633 nm missed the measured one by 4 percentage points in the median, but by 19 to 28 in copper, TiN and AuAl₂, and in an earlier test by 38 in VN."}, "notes": ["The spectrum is that of independent particles, without local fields or spin–orbit coupling. The free electrons' damping isn't calculated, but taken as 0.1 eV. The transitions between bands are smeared by 0.1 eV, and their lifetimes, which would smooth peaks and dips, are left out.", "A reflectance is a flat surface's at normal incidence, and the colour is that of its mirror reflection in daylight. They and ε are means over polarisations. The film is free-standing and has that mean ε, and the sunlight is AM1.5G. The sphere is far smaller than the wavelength, and a value for a range is a mean over photon energy. The dip is the lowest clear local minimum from 390 to 750 nm, and its place is only rough.", "r²SCAN puts the filled d bands of Cu too high, so any transitions from them begin too low, in a true metal by some tenths of an eV.", "The lowest plasmon is taken as the first energy at which ε₁ rises through zero with an ε₂ under 2, or under 5 if that zero is sharp. The strongest peak of energy loss can lie far higher. Over 8 eV ε₁ often grazes zero, so the plasmon can be many eV wide, and another zero could have counted. Its energy hasn't been tested against measurement."], "values": {"unscreened_plasma_energy_of_free_electrons_eV": 4.43, "least_unscreened_plasma_energy_over_polarisations_eV": 4.15, "polarisation_of_plasmon_and_onset": "none, as they are those of the mean ε", "lowest_plasmon_eV": 12.07, "interband_onset_eV": null, "reflectance_percent": {"450 nm": 39, "550 nm": 46, "633 nm": 51, "650 nm": 51}, "permittivity_at_633_nm": {"ε1": -3.0, "ε2": 12}, "dip_in_reflectance": {"wavelength_nm": 400, "reflectance_percent": 31}, "interband_ε2": {"0.5 eV": 71, "0.75 eV": 41, "1 eV": 28, "1.25 eV": 15, "1.5 eV": 12, "2 eV": 11, "3 eV": 6.8, "5 eV": 9.0}, "plasmonic_quality_−ε1/ε2_at_633_nm": 0.25, "colour_CIELAB": {"L*": 74, "a*": 0, "b*": 9, "C*": 9}, "sunlight_absorbed_by_an_opaque_piece_percent": 41, "daylight_through_a_10_nm_film_percent": 39, "width_of_hyperbolic_range_eV": 0.0, "absorption_of_a_small_sphere_in_water_um2_per_um3": {"400 to 700 nm": 26, "700 to 1350 nm": 7.7}, "mean_interband_ε2_from_800_to_2500_nm": 30}, "structure": {"cell": {"a": 3.443, "c": 17.334}, "sites": [["Y", "1a", 0, 0, 0], ["Y", "2g", 0, 0, 0.2009], ["Y", "2g", 0, 0, 0.4045], ["Ru", "1d", 0.5, 0.5, 0.5], ["Cu", "2h", 0.5, 0.5, 0.0992], ["Cu", "2h", 0.5, 0.5, 0.3011]], "relaxed_in": "r²SCAN", "starting_structure": "a calculated one from the Alexandria database"}, "ground_state": {"method": "r²SCAN", "program": "dft", "energy_above_hull_meV_per_atom": 14, "magnetic_order": "none"}, "notes_on_the_results": {"notes": ["The free electrons' plasma energy is 4.43 eV (4.6 across c and 4.2 along c). The mean ε₁ first rises through zero at 2.83 eV, but with an ε₂ of 7.3 that is too damped to count as a plasmon. The lowest zero that is sharp, or has little loss, is the plasmon at 12.07 eV.", "Up to 8 eV, the mean ε₂ of the transitions between bands has a local peak of 11 at 4.0 eV. It is already over 1 at 0.3 eV, the lowest energy that is looked at, so no onset is given. A clear window, in which it stays under 1 just above the plasmon, is looked for only where the plasmon lies under 5 eV.", "At 633 nm, depending on the polarisation, it reflects 49% across c and 54% along c, a contrast of 4 points by the unrounded values.", "Between 0.5 and 5 eV, a small sphere of it in water absorbs with its most prominent peak at 2.76 eV, where its cross-section for each volume is 34 μm² per μm³ and ε is −0.22 + 6.8i for the polarisation that absorbs most. By 5 eV that cross-section has risen further, to 57. The sphere's plasmon needs ε₁ near −3.5 and a small ε₂.", "From 4.10 eV to 4.38 eV, ε₁ is negative for one polarisation and positive for another, and that is the widest of several such stretches. But to count as hyperbolic it has to be larger in size than ε₂ in both, and no such range is 0.05 eV wide. Within that stretch it comes nearest at 4.28 eV, where ε is 0.89 + 11i across c and −0.70 + 10i along c."]}, "run_times": {"this_property": ["r²SCAN single point with independent-particle optics (10 atoms, 324 k-points, 162-point k-mesh for the optics, 166 bands, k·p interpolation between the k-points): 1.9 min on 4 vCPUs (AMD EPYC)."]}}